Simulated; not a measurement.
{"reaction": "[GeCl₂(OH)₃]⁻ + 2 H⁺ + 2 e⁻ ⇌ [GeCl₂(OH)]⁻ + 2 H₂O", "what": "Reduction of Ge(IV) with 2 × chloride, at a net charge of −1, to Ge(II), with a proton for each electron", "ligand": {"name": "chloride", "as_a_neutral_molecule": "HCl", "SMILES_without_its_movable_protons,_and_with_its_donors_numbered": "[Cl-:1]"}, "about": "An equilibrium in water at 25 °C and infinite dilution, of the sort that decides what wet etches, cleans and polishes dissolve and keep in solution. A complex here has one central atom, and is given in its lowest form found, with whatever number of bound waters that has. Ions and ligands are crossed to fill series, so many of these species would really precipitate, polymerise or react further, or form too slowly to be seen, and none of that is considered.", "series": ["Reduction of M(IV) with 2 × chloride, at a net charge of −1, to M(II), with a proton for each electron", "Reduction of Ge(IV) with 2 × L, at a net charge of −1, to Ge(II), with a proton for each electron", "Reduction of Ge(IV) with n × chloride, at a net charge of −1, to Ge(II), with a proton for each electron", "Reduction of Ge(IV) with 2 × chloride, at a net charge of q, to Ge(II), with a proton for each electron"], "method": {"solvent": "There are two models of the water, both inside a continuum. The fuller one gives each solute 12 explicit outer waters, beyond any that are bound to its centre. The other has no outer waters. The continuum has no hydrogen bonds, and hydrates small or highly charged ions too weakly, so without outer waters a reaction that neutralises charge is often too favourable by many powers of ten.", "structures": "The learned potential OrbMol-v2, with a cheap continuum and corrections from DFT, searched the number of bound waters, the donors, the protons' places, the shape and the conformation. The lowest forms were then relaxed in B3LYP-D4 by PySCF, in C-PCM water with SMD's radii, with def2-SVP on H to F, def2-TZVP on heavier atoms (less the main groups' f functions), and diffuse functions on N, chalcogens and halogens. They were ranked by their free energy in ωB97M-V, the main method, less 8 kJ/mol for each bound water, which is our estimate of its gain from outer waters. The lowest was given outer waters, as were any close second and any likely form with one or two more bound waters, which may last only among outer ones. The lowest of those was then taken, by that method and the potential's vibrations, or by DFT's own where those were in doubt. It's used in every method. The model with no outer waters uses the form from which that cluster was begun, which needn't be its own lowest. Except under its clusters, a species is described below as it is with no outer waters.", "outer_waters": "The learned potential searched about 250 arrangements of the outer waters on that form, and B3LYP-D4 relaxed the whole of the likeliest cluster in which the solute keeps its protons and ligands. Its vibrations are from one-sided differences of DFT's forces, less the potential's estimate of their anharmonic error. A solute X has the chemical potential of X(H₂O)₁₂, less that of (H₂O)₁₂ at a twelfth of the liquid's concentration. One minimum so stands for the liquid's many arrangements. Bound waters may come off as it relaxes, which leaves more than 12 outer ones, and those further ones are subtracted at water's own chemical potential. The solute's conformation isn't searched again among the waters, so it may keep an inner hydrogen bond that they would really open. A free ligand, or an ion with only water's ligands, usually has the mean of two or three independent searches. Any CCSD(T) value with outer waters is ωB97M-V's, plus what CCSD(T) changes in the reaction without them, in which each proton is for this counted as H₃O⁺ less H₂O. There is none if a species has another form among the waters.", "free_energies": "All methods share the terms for nuclear motion: a rigid rotor with B3LYP-D4's unscaled harmonic vibrations, from differences of its forces, with Grimme's free-rotor entropy for modes under about 100 cm⁻¹. Small imaginary wavenumbers, which waters' nearly free turns often give, count as real. The terms include the spin's multiplicity and the symmetry number, which for a complex and its clusters is that of its donors on the nearest ideal polyhedron, halved if it's chiral and its ligand isn't. A linear complex has the whole molecule's, if that is larger. Other forms, conformers and orbital degeneracy aren't counted. Solutes are at 1 mol/L, and water is the pure liquid.", "energies": "Final energies are single points by PySCF, in the def2-TZVPD basis with density fitting, in SMD's continuum of water at 25 °C, with SMD18's radii for Br and I and at least 2 Å for each metal. Elements past Kr have def2's scalar-relativistic core potentials, and there is no other relativity, no spin–orbit coupling and no counterpoise correction. The second continuum is C-PCM, with 1.2 times the van der Waals radii (1.32 Å for H, and at least 2.4 Å for metals) and no surface tensions. The values in a vacuum are on the same structures. There most ions with two or more negative charges don't bind their last electrons, which only the basis holds in. CCSD(T) is a composite estimate of its basis limit in a vacuum, with ωB97M-V's solvation energy added: Hartree–Fock in quadruple zeta, MP2's correlation extrapolated from triple and quadruple zeta (both by PySCF), and Psi4's DLPNO-CCSD(T) less its local MP2 in triple zeta, with its normal cut-offs, but for a tight one on pairs and looser ones on triples. The bases are jun-cc-pV(n+d)Z for H, B to F and Al to Cl, cc-pwCVnZ for the d block, and aug-cc-pwCVnZ less its highest diffuse shell for the heavier p block, with core potentials from Cu on. The d block's outer cores and the heavier p block's d shells are correlated, and other cores are frozen. On 14 small reactions of ours, the local approximation was 0.014 eV (0.6% of their mean size) from canonical CCSD(T) on average, and at most 0.04 eV (3%), and bound every complex a little too weakly.", "water": "With outer waters, a water molecule's chemical potential is the step from (H₂O)₁₂ to (H₂O)₁₃, by the means of about 16 searches of each. Without them, it's that of one molecule in the continuum, at 55.34 mol/L.", "electrons": "The electron is at the standard hydrogen electrode, with H₂ gas at 1 bar calculated in the same method.", "properties": "Charges, spins and Wiberg's bond orders are of ωB97M-V's orbitals in SMD, in intrinsic atomic orbitals that are built on the free atoms' Hartree–Fock orbitals. The frontier levels are that calculation's too, where the lowest empty one is often a diffuse state, and the dipole is about the centre of mass.", "tests": "Of 464 species that were searched again with twice the starts, 13 came out over 14 kJ/mol lower with outer waters, which is 2.5 powers of ten in a constant, and 13 as much higher. The largest fall was 25 kJ/mol. Of 925 searches of outer waters on ions that had several, 1 ended over 25 kJ/mol above their middle one, or the lower of two. Such a stray is left out, but wouldn't be noticed in a complex with a ligand, which nearly always has only one. In 189 reactions with no outer waters, ωB97M-V/def2-QZVPPD was 2.9 kJ/mol from the main method on average (4.2% of their free energies' mean size). In 189 reactions with no outer waters, ωB97M-V by Psi4 was 0.9 kJ/mol from the main method on average (1.3% of their free energies' mean size).", "runs": "The runs below include those on rival forms, whose warnings needn't apply to the forms that are used."}, "no_value_with_outer_waters": "No cluster of [GeCl₂(OH)₃]⁻ lasted in DFT: in 5 attempts, a ligand came off the centre.", "results": [{"model": "with no outer waters", "equation": "[GeCl₂(OH)₃]⁻ + 2 H⁺ + 2 e⁻ ⇌ [GeCl₂(OH)]⁻ + 2 H₂O", "known_error": "Against 76 potentials that were measured, or follow from measured constants, ωB97M-V's values with no outer waters were 0.47 V off on average (83% of their mean size), with a mean error of +0.43. The other methods' average misses were: PBE0-D3(BJ) 0.36, r²SCAN-D4 0.27, LC-ωPBE-D3(BJ) 0.44, CCSD(T) 0.29 (on 12). Between like-charged cases that differ only in the ion or the ligand, the 104 changes were off by 29% of their measured mean size, and 99% of the 83 of 0.2 V or more had the right sign. Within one oxidation state, the 46 changes were off by 18% of their measured mean size, and 100% of the 35 of 0.2 V or more had the right sign. The check of ωB97M-V, whose marks were 0.3 V, 50% and 85%, was missed. For the 6 with this case's charges, the mean error was +0.29, with a standard deviation of 0.45. For the 6 with this ligand, the mean error was +0.51, with a standard deviation of 0.38. Too few have this ion to give an error for those.", "standard potential against the hydrogen electrode, in V": {"ωB97M-V": -0.02, "PBE0-D3(BJ)": 0.0, "r²SCAN-D4": -0.13, "LC-ωPBE-D3(BJ)": -0.13, "CCSD(T)": 0.05}, "agreement": "The 5 methods differ in sign, and span 0.18. They share the structures and the model of the water, whose errors aren't in that spread.", "in_another_continuum": {"ωB97M-V in C-PCM": -0.03}}], "change_per_unit_of_pH_V": -0.059, "free_energy's_parts_kJ_per_mol, with H₂ as the reductant": {"ωB97M-V energy in a vacuum": 72.3, "ωB97M-V SMD solvation": -51.6, "B3LYP-D4 nuclear motion, with spin and symmetry": -16.5, "total with no outer waters": 4.1}, "species": [{"species": "[GeCl₂(OH)₃]⁻", "spin": "singlet", "coordination_number": 5, "shape": "trigonal bipyramidal", "opposite_each_other": ["Cl and Cl"], "bonds_to_the_centre": [{"donor": "Cl", "B3LYP-D4_lengths_Å": [2.252, 2.544], "ωB97M-V_bond_orders": [0.7, 0.42]}, {"donor": "OH", "B3LYP-D4_lengths_Å": [1.798, 1.798, 1.798], "ωB97M-V_bond_orders": [0.74, 0.74, 0.74]}], "ωB97M-V_charges_e": {"Ge": 1.51, "Cl, on average": -0.55, "OH, on average": -0.47}, "most_positive_proton": {"on": "O", "ωB97M-V_charge_e": 0.401, "B3LYP-D4_bond_length_Å": 0.972}, "ωB97M-V_levels_eV": {"highest filled": -10.202, "lowest empty": 0.52}, "ωB97M-V_dipole_D": 2.37, "ωB97M-V_SMD_solvation_energy_kJ_per_mol": -221.3, "CCSD_T1_diagnostic": 0.0122, "B3LYP-D4_zero_point_energy_kJ_per_mol": 113.6, "symmetry_number": 6, "searched": {"relaxations by the learned potential": 264, "constitutions ranked by DFT": 7, "forms that DFT began to relax": 6}, "B3LYP-D4_harmonic_wavenumbers_cm⁻¹": "99 112 115 214 215 242 244 271 334 354 370 372 613 671 671 939 940 985 3743 3744 3747", "B3LYP-D4_atoms_Å": "Ge 0.000 0.000 0.000; Cl 1.609 1.233 1.537; Cl -1.423 -1.090 -1.363; O -1.290 1.053 0.679; O 0.475 -1.497 0.876; O 1.013 0.595 -1.361; H -0.892 1.638 1.345; H 1.127 -1.262 1.558; H 1.734 1.136 -0.996"}, {"species": "[GeCl₂(OH)]⁻", "spin": "singlet", "coordination_number": 3, "shape": "trigonal pyramidal", "bonds_to_the_centre": [{"donor": "Cl", "B3LYP-D4_lengths_Å": [2.398, 2.402], "ωB97M-V_bond_orders": [0.69, 0.69]}, {"donor": "OH", "B3LYP-D4_lengths_Å": [1.869], "ωB97M-V_bond_orders": [0.76]}], "ωB97M-V_charges_e": {"Ge": 0.61, "Cl, on average": -0.54, "OH": -0.53}, "most_positive_proton": {"on": "O", "ωB97M-V_charge_e": 0.381, "B3LYP-D4_bond_length_Å": 0.971}, "ωB97M-V_levels_eV": {"highest filled": -8.571, "lowest empty": 0.999}, "ωB97M-V_dipole_D": 2.09, "ωB97M-V_SMD_solvation_energy_kJ_per_mol": -211.3, "CCSD_T1_diagnostic": 0.013, "B3LYP-D4_zero_point_energy_kJ_per_mol": 37.3, "symmetry_number": 1, "searched": {"relaxations by the learned potential": 132, "constitutions ranked by DFT": 4, "forms that DFT began to relax": 7}, "B3LYP-D4_harmonic_wavenumbers_cm⁻¹": "118 127 183 218 253 260 526 784 3766", "B3LYP-D4_atoms_Å": "Ge 0.000 0.000 0.000; Cl -1.925 1.436 -0.010; Cl -0.716 -1.340 -1.856; O -0.613 -1.168 1.324; H -1.502 -1.526 1.163", "its_clusters_with_outer_waters": [{"hydrogen_bonds_given_to_the_outer_waters": 1, "hydrogen_bonds_taken_from_them": 4, "ωB97M-V_charge_on_them_e": -0.15, "B3LYP-D4_bonds_to_the_centre_Å": {"Cl": [2.375, 2.471], "OH": [1.86]}, "ωB97M-V_chemical_potential_less_that_with_no_outer_waters_kJ_per_mol": 8.5}], "the_first_cluster's_B3LYP-D4_atoms_Å": "Ge 0.000 0.000 0.000; Cl -2.276 0.619 -0.278; Cl 0.197 -1.023 -2.241; O -0.340 -1.582 0.918; H -1.088 -2.140 0.577; O 0.973 -4.211 -2.303; H 0.821 -3.253 -2.187; H 1.152 -4.557 -1.396; O -1.477 -5.735 0.245; H -0.494 -5.656 0.283; H -1.772 -5.798 1.181; O -2.658 -2.639 -2.585; H -1.860 -2.077 -2.609; H -2.315 -3.553 -2.724; O -0.255 -3.967 4.130; H -0.696 -3.093 4.007; H -0.908 -4.604 3.767; O 1.247 -5.289 0.213; H 1.912 -5.974 0.379; H 1.383 -4.588 0.915; O -1.521 -1.568 3.454; H -2.369 -1.998 3.216; H -1.065 -1.463 2.586; O -1.551 -5.207 -2.614; H -0.617 -4.874 -2.565; H -1.738 -5.492 -1.698; O -3.665 -3.149 2.496; H -4.626 -3.032 2.498; H -3.377 -3.078 1.549; O -2.300 -5.507 2.902; H -2.919 -4.740 2.836; H -2.780 -6.194 3.389; O -2.419 -3.142 0.119; H -2.070 -4.066 0.086; H -2.633 -2.908 -0.816; O -1.843 -7.258 -4.435; H -1.715 -6.546 -3.762; H -1.273 -7.982 -4.137; O 1.440 -3.333 2.010; H 0.919 -3.627 2.795; H 0.854 -2.656 1.586"}], "run_times": ["a search by a learned potential (OrbMol-v2, with a cheap continuum), with single points by B3LYP-D4 in C-PCM water in PySCF, 2 runs (3 to 9 atoms): 18 to 65 s each on 8 vCPUs (AMD EPYC).", "relaxation of the likeliest forms by B3LYP-D4 in C-PCM water, in PySCF (9 atoms): 139 s on 8 vCPUs (AMD EPYC).", "a search by a learned potential (OrbMol-v2, with a cheap continuum), with single points and forces by B3LYP-D4 in C-PCM water in PySCF, 2 runs (8 to 12 atoms): 64 to 113 s each on 8 vCPUs (AMD EPYC).", "relaxation of the likeliest forms by B3LYP-D4 in C-PCM water, in PySCF, 2 runs (3 to 8 atoms): 17 to 195 s each on 4 vCPUs (AMD EPYC).", "vibrations by B3LYP-D4 in C-PCM water, in PySCF, 4 runs (2 to 9 atoms): 5 to 180 s each on 4 vCPUs (AMD EPYC).", "def2-TZVPD single points in PySCF, in four functionals in SMD water, and in ωB97M-V also in C-PCM and a vacuum, 7 runs (2 to 9 atoms): 5 to 155 s each on 4 vCPUs (AMD EPYC).", "a search for forms with more bound waters by a learned potential (OrbMol-v2, with a cheap continuum), with single points by B3LYP-D4 in C-PCM water in PySCF, 2 runs (8 to 12 atoms): 29 to 37 s each on 8 vCPUs (AMD EPYC).", "a search of outer waters by a learned potential (OrbMol-v2, with a cheap continuum), 2 runs (41 to 45 atoms): 556 to 689 s each on 32 vCPUs (AMD EPYC).", "relaxation with outer waters by B3LYP-D4 in C-PCM water, in PySCF, 2 runs (41 to 45 atoms): 381 to 581 s each on 16 vCPUs (AMD EPYC, Intel Xeon).", "vibrations with outer waters by B3LYP-D4 in C-PCM water, in PySCF (41 atoms): 1,766 s on 32 vCPUs (AMD EPYC).", "def2-TZVPD single points in PySCF, in three functionals in SMD water (41 atoms): 605 s on 16 vCPUs (Intel Xeon).", "relaxation by B3LYP-D4 in C-PCM water, in PySCF (2 atoms): 17 s on 4 vCPUs (AMD EPYC)."]}